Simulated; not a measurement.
{"formula": "Y2ZnO4", "space_group": "C2/m", "property": "point defect", "of": {"defect": "Zn on Y's site", "site": ["Y", "4i", 0.1132, 0, 0.4517]}, "method": {"name": "HSE06 supercell at one k-point, with the atoms held where r²SCAN left them after a search in PBEsol, and corrected for its size", "program": "VASP 6.6.1, with our DFT code for the band gap and the permittivities, and pydefect 0.10.1 for the correction", "known_error": "This sort of defect wasn't checked systematically, but donors' levels deeper than 0.1 eV were 0.3 eV from measured ones on average, and anion vacancies' 0.5 eV; it binds localised holes less deeply than our study in r²SCAN, by up to 2 eV in the widest gaps."}, "notes": ["Charges from +1 to −1 were calculated, in a supercell of 70 atoms whose images lie 9.7 Å apart. There, at one mean-value k-point, away from Γ, VASP relaxed twelve defect structures with PBEsol, and then, with r²SCAN, the best at each charge that the defect held. A relaxation stops, often at its first step in the second functional, once it is predicted to gain under 4 meV more in the first or 8 meV in the second, and that gain is counted. One that runs out of steps may have up to 50 meV left. The size correction (after Kumagai and Oba) uses a static permittivity of 11 to 25 by axis. Of two sites it is on the one that is lowest at a charge of −1, by 0.29 eV in PBEsol. Its other charges were started only there, and on another site its levels may differ.", "This Zn has no valence electron left to give once the defect's charge is −1, so at +1 the further holes are on the host's atoms. Only the nearest neighbours are listed, so longer bonds may be left out.", "The remaining notes are on the crystal's structure and ground state.", "The gap in r²SCAN is typically 20 to 30% too narrow, by our tests."], "caution": "Some of these results are doubtful; see the notes after them.", "values": {"host_band_gap_eV": 4.63, "stable_charges": [1, -1], "transition_levels": [{"charges": "+1/-1", "above_valence_band_eV": 1.09, "below_conduction_band_eV": 3.54}]}, "structure": {"cell": {"a": 13.357, "b": 3.541, "c": 9.724, "beta": 121.08}, "sites": [["Y", "4i", 0.1132, 0, 0.4517], ["Y", "4i", 0.3433, 0, 0.1874], ["Zn", "4i", 0.349, 0, 0.7898], ["O", "4i", 0.0809, 0, 0.6544], ["O", "4i", 0.2548, 0, 0.3677], ["O", "4i", 0.298, 0, 0.9326], ["O", "4i", 0.4546, 0, 0.7211]], "relaxed_in": "r²SCAN", "starting_structure": "a guess, made by putting other elements into another crystal's structure, and relaxing or resizing it with learned potentials"}, "ground_state": {"method": "r²SCAN", "program": "our DFT code", "energy_above_hull_meV_per_atom": 63, "magnetic_order": "none"}, "notes_on_the_results": {"notes": ["VASP then ran HSE06 on four of the defect's structures and on the perfect cell, with the atoms held. Those are the states that were stable in r²SCAN or might become so, and the hybrid hasn't tested any other charge. The valence-band top is the perfect cell's highest level, moved by r²SCAN's step from its k-point to the true top, and the gap of 4.6 eV is HSE06's by our DFT code.", "As the Fermi level rises through the gap, the defect's charge goes from +1 to −1. (+1/−1) lies 1.09 eV above the valence-band top and 3.54 eV below the conduction-band bottom. It takes more than one electron at once (negative U), and there the charge 0 lies 0.31 eV higher.", "Counting from the valence-band top, the study from r²SCAN's energies, in the same gap, has (+1/0) unsettled at 0.91 eV; (0/−1) at 1.13 eV. That study's energy at a charge of 0 isn't plain r²SCAN's, whose self-interaction tends to spread a carrier. The trapped hole's energy is taken from its orbital, as calculated in the same structure without that carrier.", "At a charge of −1, it has 4 O at 1.99 to 2.03 Å, where Y had 7 O at 2.23 to 2.48 Å (of which 3 O are now 2.86 to 2.95 Å away), and lies 0.4 Å off the site. At a charge of +1, it has 4 O at 1.99 to 2.05 Å, where Y had 7 O at 2.23 to 2.48 Å (of which 3 O are now 2.46 to 2.80 Å away), and lies 0.5 Å off the site, and one O atom has moved 1.1 Å towards the defect's site, and two O have formed a bond of 1.52 Å.", "At a charge of +1, HSE06 leaves a force of 0.9 eV/Å, net of any in the perfect cell, on an atom, so that state might gain up to some tenths of an eV by relaxing. With self-interaction taken out, the study in r²SCAN traps a hole 1.13 eV from the valence-band top, at a charge of 0. Methods can differ by half an eV or more on such a carrier, even on one structure.", "HSE06 often makes so wide a gap too narrow, by a few tenths of an eV or, in the widest, by over 2 eV, so levels may lie further from one edge or both than is given, and one just inside the true gap may be missed."]}, "run_times": {"this_property": ["Our DFT code, r²SCAN single point (14 atoms, 54 k-points): 9 s on 4 vCPUs (Intel Xeon).", "Our DFT code, HSE06 single point with band energies (14 atoms, 36 k-points, bands at 2 k-points): 43 s on 16 vCPUs (Intel Xeon).", "Our DFT code, r²SCAN single point with band energies (14 atoms, 108 k-points, bands at 4 k-points): 16 s on 4 vCPUs (Intel Xeon).", "Our DFT code, r²SCAN DFPT Γ-point phonons, permittivity and Born charges with their ground state (14 atoms, 54 k-points, further k-points of its own for the field's response): 34 s on 16 vCPUs (AMD EPYC).", "pydefect, finite-size charge corrections, 23 runs: 2 to 4 s each on 4 vCPUs, summing to 59 s.", "Its runs, timed or not, include those on the perfect crystal, and the semilocal search for the defect's structures."]}}